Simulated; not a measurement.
{"formula": "Ag2In", "space_group": "C2/c", "property": "Bader charges", "method": {"name": "r²SCAN, with Bader's analysis of the density", "program": "our DFT code", "known_error": "In our tests on over 100 crystals, our DFT code's and VASP's mean charges of an element differed by 0.01 e in the median, and by about 0.3 e at most, in perchlorates, where our DFT code's match a calculation with all the electrons."}, "notes": ["A Bader charge is not an oxidation state: in a salt it's usually smaller, and in an alloy it also counts how the atoms share the space.", "Our own script averages the atoms' charges, and gives any maximum of the density on a bond between two like atoms of a non-metal or metalloid to those atoms.", "Electrons between the atoms, as in an electride, count as an atom's unless the density has a maximum there."], "values": {"mean_charges_e": {"Ag": -0.17, "In": 0.34}, "mean_basin_volumes_Å3": {"Ag": 18.8, "In": 19.2}}, "structure": {"cell": {"a": 8.933, "b": 5.208, "c": 5.781, "beta": 122.53}, "sites": [["Ag", "8f", 0.1665, 0.086, 0.2553], ["In", "4e", 0, 0.5983, 0.25]], "relaxed_in": "r²SCAN", "starting_structure": "a calculated one, made by putting other elements into a structure from the Materials Project or the Crystallography Open Database and relaxing it with the learned potential PET-OMat"}, "ground_state": {"method": "r²SCAN", "program": "our DFT code", "energy_above_hull_meV_per_atom": 12, "magnetic_order": "none"}, "run_times": {"this_property": ["Our DFT code, r²SCAN single point with Bader charges (6 atoms, 800 k-points): 14 s on 4 vCPUs (AMD EPYC)."]}}